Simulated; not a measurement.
{"formula": "AgZnPO4", "space_group": "P2_1", "property": "point defect", "of": {"defect": "F on O's site", "site": ["O", "2a", 0.3289, 0.4717, 0.163]}, "method": {"name": "r²SCAN supercell at one k-point, searched from several starting structures in PBEsol, corrected for its size, and set against HSE06's band edges", "program": "VASP 6.6.1, with our DFT code for the band edges and the permittivity, and pydefect 0.10.1 for the correction"}, "notes": ["The remaining notes are on the crystal's structure and ground state.", "r²SCAN puts Cu's and Ag's filled d levels too high, so such a compound's gap is typically 0.8 to 1.5 eV too narrow, and can close."], "caution": "Some of these results are doubtful; see the notes after them.", "structure": {"cell": {"a": 5.009, "b": 8.322, "c": 8.889, "beta": 90.42}, "sites": [["Ag", "2a", 0.0392, 0, -0.0018], ["Ag", "2a", 0.459, 0.0055, 0.5073], ["Zn", "2a", 0.0555, 0.6927, 0.6689], ["Zn", "2a", 0.4785, 0.6879, 0.171], ["P", "2a", 0.0211, 0.3098, 0.6652], ["P", "2a", 0.4368, 0.2979, 0.1655], ["O", "2a", 0.1574, 0.7789, 0.474], ["O", "2a", 0.1641, 0.8195, 0.1967], ["O", "2a", 0.1734, 0.4703, 0.6519], ["O", "2a", 0.2301, 0.1745, 0.6821], ["O", "2a", 0.2565, 0.798, 0.8266], ["O", "2a", 0.3243, 0.2101, 0.3039], ["O", "2a", 0.3289, 0.4717, 0.163], ["O", "2a", 0.3403, 0.2139, 0.0199]], "relaxed_in": "r²SCAN", "starting_structure": "a calculated one from the Alexandria database"}, "values": {"host_band_gap_eV": 3.89, "stable_charges": [1, -1], "transition_levels": [{"charges": "+1/-1", "above_valence_band_eV": 3.15, "below_conduction_band_eV": 0.74}], "formation_energy_with_fermi_level_at_valence_band_top_eV": {"+1": -0.51, "-1": 5.79}, "formation_energy_with_fermi_level_in_mid_gap_eV": 1.44, "growth_for_these_energies": {"chemical_potentials_from_elements_at_0_K_eV": {"F": -2.77, "O": -1.04}, "in_equilibrium_with": ["elemental Ag", "solid Ag₃PO₄ (structure by analogy)", "solid Zn₃(PO₄)₂ from the Materials Project", "solid Zn₂P₂O₇ from the Materials Project", "solid Zn₂(PO₄)F (structure by analogy)"]}}, "ground_state": {"method": "r²SCAN", "program": "our DFT code", "energy_above_hull_meV_per_atom": 9, "magnetic_order": "none"}, "notes_on_the_results": {"notes": ["Charges from +1 to −1 were calculated, in a supercell of 56 atoms whose images lie 9.7 Å apart. There, at one mean-value k-point, away from Γ, VASP relaxed 13 defect structures with PBEsol, and then, with r²SCAN, the best at each charge that the defect held. A relaxation stops, often at its first step in the second functional, once it is predicted to gain under 4 meV more in the first or 8 meV in the second, and that gain is counted. One that runs out of steps may have up to 50 meV left. The size correction (after Kumagai and Oba) uses a static permittivity of 8.0 to 8.6 by axis. Of three sites it is on the one that is lowest at a charge of +1, by 0.04 and 0.06 eV in PBEsol. Its other charges were started only there, and on another site its levels may differ. Of the eight sites that O has, only three were calculated.", "Aligned by the mean electrostatic potential, HSE06's valence-band top lies 0.95 eV below r²SCAN's, and its conduction-band bottom 0.48 eV above r²SCAN's, whose gap is 2.46 eV with the supercell's settings. Unless it is said below, a deep level stays put while those edges move, so its depth changes by that edge's shift.", "The level (+1/−1) takes more than one electron at once (negative U), and there the charge 0 lies 0.66 eV higher by a hydrogen-like estimate.", "At a charge of +1, it has 1 P at 1.62 Å, where O had 1 P at 1.54 Å and 1 Zn at 1.95 Å (of which 1 Zn is now 2.28 Å away), and lies 0.3 Å off the site. At a charge of −1, it has 1 Zn at 1.94 Å and 1 Ag at 2.26 Å, where O had 1 P at 1.54 Å and 1 Zn at 1.95 Å (of which 1 P is now 2.88 Å away), and lies 1.8 Å off the site.", "By these energies the crystal can't form from O₂ at 1000 K and 1 bar (−1.10 eV for O), so the growth that needs the least of that gas is taken, whether or not it is the best.", "At a charge of −1 at least one starting structure didn't settle, or rearranged the whole cell, and is left out.", "With the Fermi level less than 0.51 eV above the valence-band top its energy is below zero, so it would form until it had pushed the Fermi level back.", "Only the nearest neighbours are listed, so longer bonds may be left out. HSE06 often makes so wide a gap too narrow, by a few tenths of an eV or, in the widest, by over 2 eV, so levels may lie further from one edge or both than is given, and one just inside the true gap may be missed. The edges' error also passes into the formation energies of charged states, and of those with a shallow or localised carrier.", "The remaining notes are on the crystal's structure and ground state.", "The crystal lies 9 meV per atom above another structure of this formula, a measured one (COD 2228075) in space group P2_1/c."], "on_the_method": {"known_error": "Twenty donors' levels were 0.15 eV from measured ones on average, but the seven deeper than 0.1 eV were 0.4 off and the worst 1.4; formation energies were 0.5 eV off for Schottky and Frenkel pairs, nearly all in halides, and a like calculation of neutral oxygen vacancies was 0.8 eV off."}}, "run_times": {"this_property": ["Our DFT code, r²SCAN single point (28 atoms, 24 k-points): 37 s on 4 vCPUs (Intel Xeon).", "Our DFT code, HSE06 single point with band energies (28 atoms, 45 k-points, bands at 4 k-points): 10 min on 16 vCPUs (Intel Xeon).", "Our DFT code, r²SCAN single point with band energies (28 atoms, 54 k-points, bands at 4 k-points): 16 s on 16 vCPUs (Intel Xeon).", "Our DFT code, r²SCAN DFPT Γ-point phonons, permittivity and Born charges with their ground state (28 atoms, 54 k-points, further k-points of its own for the field's response): 5.4 min on 16 vCPUs (Intel Xeon).", "pydefect, finite-size charge corrections, 12 runs: 2 to 3 s each on 4 vCPUs, summing to 29 s.", "Its runs, timed or not, include those on the perfect crystal, and any on an element, but not those behind its hull of competing phases."]}}